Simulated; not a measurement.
{"formula": "Ba3P3I2", "space_group": "Pnma", "property": "relaxed structure and formation energy", "method": {"name": "r²SCAN+rVV10", "program": "dft"}, "notes": ["A learned potential took the relaxation's first steps, and DFT finished it. No distortion of lower symmetry was looked for, except any that an order of spins or orbitals brings, so the crystal may be unstable against one.", "The values with spin–orbit coupling rest on a further run, with no atom moved. All the others leave it out.", "The hull is built from a list of measured and predicted phases of these elements, in the same method. Most of those were relaxed by a learned potential and then loosely by DFT, which in a few left the potential's cell as it was.", "The states at the Fermi level are averaged over about 0.1 eV.", "A label such as Ba1 counts that element's sites, in the structure's order.", "The formation energy is relative to bcc Ba, black P (measured enthalpies usually start from red P or else from white P, which lies higher) and solid I₂.", "Our list of phases has no other structure of this formula, so none was compared."], "structure": {"cell": {"a": 17.328, "b": 4.527, "c": 14.151}, "sites": [["Ba", "4c", 0.1275, 0.25, 0.1179], ["Ba", "4c", 0.3414, 0.25, 0.2875], ["Ba", "4c", 0.3553, 0.25, 0.9602], ["P", "4c", 0.2161, 0.25, 0.6262], ["P", "4c", 0.2776, 0.25, 0.4952], ["P", "4c", 0.2897, 0.25, 0.7487], ["I", "4c", 0.0092, 0.25, 0.3645], ["I", "4c", 0.0302, 0.25, 0.8871]], "relaxed_in": "r²SCAN+rVV10", "before_relaxation": {"source": "a measured one from the Crystallography Open Database", "space_group": "Pnma", "cell": {"a": 17.195, "b": 4.624, "c": 14.272}, "sites": [["Ba", "4c", 0.1288, 0.25, 0.1164], ["Ba", "4c", 0.3407, 0.25, 0.2876], ["Ba", "4c", 0.3554, 0.25, 0.9582], ["P", "4c", 0.2125, 0.25, 0.6252], ["P", "4c", 0.2724, 0.25, 0.4956], ["P", "4c", 0.2897, 0.25, 0.7505], ["I", "4c", 0.0089, 0.25, 0.3647], ["I", "4c", 0.0304, 0.25, 0.8864]]}}, "values": {"formation_energy_eV_per_atom": -1.524, "energy_above_hull_meV_per_atom": 0, "cohesive_energy_eV_per_atom": 4.05, "band_gap_eV": 0.0, "states_at_fermi_level_per_eV_per_atom": 0.17, "unenhanced_sommerfeld_coefficient_mJ_per_K2_per_mol_of_atoms": 0.41, "density_g_per_cm3": 4.54, "volume_Å3_per_atom": 34.69, "magnetic_order": "none", "formation_energy_with_spin_orbit_eV_per_atom": -1.518, "band_gap_with_spin_orbit_eV": 0.0, "states_at_fermi_level_with_spin_orbit_per_eV_per_atom": 0.17, "dimensions_of_bonding": 3, "is_polar": false, "nearest_neighbours_Å": {"P–P": 2.14, "Ba–P": 3.14, "Ba–I": 3.47}, "neighbours": {"Ba1": "6 P (2 at 3.26, 2 at 3.29 and 2 at 3.53 Å) and 4 I (2 at 3.55, 1 at 3.68 and 1 at 4.05 Å)", "Ba2": "5 P (1 at 3.14, 2 at 3.25 and 2 at 3.37 Å) and 3 I (2 at 3.47 and 1 at 3.62 Å)", "Ba3": "5 P (1 at 3.20, 2 at 3.27 and 2 at 3.49 Å) and 3 I (2 at 3.53 and 1 at 3.64 Å)", "P1": "2 P at 2.14 and 2.15 Å (114° apart) and 6 Ba (2 at 3.37, 2 at 3.49 and 2 at 3.53 Å)", "P2 and P3": "1 P at 2.14 to 2.15 Å and 5 Ba at 3.14 to 3.29 Å", "I1": "5 Ba at 3.53 to 4.05 Å", "I2": "5 Ba (2 at 3.47, 2 at 3.55 and 1 at 3.68 Å)"}, "lowest_mixture_of_other_formulas": [{"formula": "Ba5P5I3", "space_group": "C2/m", "share_of_atoms": 0.886, "formation_energy_eV_per_atom": -1.51, "structure_is_from": "the Materials Project"}, {"formula": "BaI2", "space_group": "Pnma", "share_of_atoms": 0.068, "formation_energy_eV_per_atom": -2.096, "structure_is_from": "the Materials Project"}, {"formula": "BaP3", "space_group": "C2/m", "share_of_atoms": 0.045, "formation_energy_eV_per_atom": -0.849, "structure_is_from": "the Materials Project"}], "energy_above_that_mixture_meV_per_atom": -4}, "measured": ["Measured at an unlisted temperature: a = 17.195 Å, b = 4.624 Å and c = 14.272 Å (Nuss and Jansen, Zeitschrift für anorganische und allgemeine Chemie 629, 387, 2003; COD 1536181). The relaxed volume is 2.2% smaller. In the measured cell, the relaxed fractional coordinates put every atom within 0.09 Å of its measured place.", "Measured: volume 35.46 Å³/atom (diffraction)."], "notes_on_the_results": {"notes": ["Through its 6 P and 4 I, Ba1 shares faces with 5 Ba, edges with 10 Ba, and corners with 3 Ba. Through its 5 P and 3 I, Ba2 shares faces with 5 Ba, edges with 6 Ba, and corners with 6 Ba. Through its 5 P and 3 I, Ba3 shares faces with 4 Ba, edges with 8 Ba, and corners with 5 Ba.", "The relaxed crystal is itself among the listed phases, one from the Materials Project, and the Materials Project or the COD lists a sample in its space group.", "No moments survive from a start with parallel spins."], "on_the_method": {"known_error": "On compounds with a large volume per atom in our tests, it missed measured formation enthalpies by 0.06 eV per atom and volumes by 1.7% on average. Its competing phases and elements may have used any of our builds. Put on one zero, their energies agreed within 0.13 meV per atom in nine of ten, but about one magnetic run in fifty ended in another state."}}, "run_times": {"relaxation_and_ground_state": ["The learned potential PET-MAD, first guess at the structure, which DFT may not use (32 atoms): 18 s on 4 vCPUs (Intel Xeon).", "r²SCAN+rVV10 single point, 4 runs (32 atoms): from 14 s (8 k-points, spin-polarised) to 28 s (108 k-points) on 16 vCPUs (AMD EPYC), summing to 82 s.", "r²SCAN+rVV10 relaxation (32 atoms, 40 k-points, 7 steps): 46 s on 16 vCPUs (AMD EPYC).", "r²SCAN+rVV10 single point with band energies (32 atoms, 60 k-points, bands at 78 k-points): 62 s on 16 vCPUs (AMD EPYC).", "r²SCAN+rVV10 single point with density of states (32 atoms, 24 k-points, 192-point k-mesh for the density of states): 42 s on 16 vCPUs (AMD EPYC).", "r²SCAN+rVV10+SOC single point with density of states (32 atoms, 24 k-points, 192-point k-mesh for the density of states): 2.0 min on 16 vCPUs (AMD EPYC).", "Together these used 96 vCPU-minutes."]}}